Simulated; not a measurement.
{"series": "on several surfaces: first SiH₂(NEt₂)₂ binds at X–H and loses NEt₂ as HNEt₂; and in this step the grafted group's NEt₂ loses an alkene", "what_changes": "the surface", "about": "These values are gathered from the members' own records, and the series may have further members that aren't given here. A pair of members is compared in the methods that have both. The methods disagree on it if two put it in opposite orders, each by more than any stated margin, and it's otherwise too close to tell if one is within that margin. Signs are counted likewise. A percentage is null where the mean size is within the margin. Agreement between methods doesn't show that they're right.", "quantities": [{"quantity": "the barrier from the lowest earlier minimum on the surface to the saddle, in eV", "methods_and_checks": ["Plane-wave PAW DFT on slabs in the DFT code, with no zero-point terms. A learned potential proposed the structures, r²SCAN+rVV10 converged them, and any other method is a single point on those. This sort of step hasn't been checked against measurements. Where 17 of our saddles' energies from the gas were set against experiments, mostly for small molecules on silicon and metals, r²SCAN+rVV10 was off by 0.38 eV on average (70% of their mean size), and too low in 16. On the same structures the error was 0.30 eV (55%) in rev-vdW-DF2, 0.28 eV (51%) in RPBE. RPBE has no dispersion term, so can put a state that dispersion binds, as it does a large adsorbed molecule, far too high. The methods' agreement is therefore also counted without it. A value “on a cluster” is a hybrid's on the slab, corrected to the named method on a cluster that is cut from it, and so isn't independent of that hybrid's."], "members": [{"member": "amorphous SiO₂ with 4.1 OH per nm²", "note": "It lies at whichever site of one amorphous patch its own search chose, so a difference from another member can be that of their sites.", "r²SCAN+rVV10": 1.95, "CCSD(T) on a cluster": 2.29, "HSE06-D3(BJ)": 2.11, "rev-vdW-DF2": 1.82, "RPBE": 1.7, "ωB97M-V": 2.26}, {"member": "α-cristobalite SiO₂(101) with 4.9 single silanols per nm²", "r²SCAN+rVV10": 2.02, "CCSD(T) on a cluster": 2.35, "HSE06-D3(BJ)": 2.23, "rev-vdW-DF2": 1.93, "RPBE": 2.03, "ωB97M-V": 2.3}], "agreement": {"margin": 0.03, "all methods but CCSD(T) on a cluster and RPBE": {"on_each_member's_sign": {"agree": 2, "disagree": 0}, "on_each_pair's_order": {"agree": 1, "disagree": 0}}, "all methods": {"on_each_member's_sign": {"agree": 2, "disagree": 0}, "on_each_pair's_order": {"agree": 1, "disagree": 0}}, "HSE06-D3(BJ) against r²SCAN+rVV10": {"on_each_member's_sign": {"agree": 2, "disagree": 0}, "on_each_pair's_order": {"agree": 1, "disagree": 0}, "mean_difference": 0.185, "mean_absolute_difference_as_percent_of_the_mean_size": 9.3, "mean_absolute_difference_in_changes_between_members_as_percent_of_their_mean_size": 71.4}, "rev-vdW-DF2 against r²SCAN+rVV10": {"on_each_member's_sign": {"agree": 2, "disagree": 0}, "on_each_pair's_order": {"agree": 1, "disagree": 0}, "mean_difference": -0.11, "mean_absolute_difference_as_percent_of_the_mean_size": 5.5, "mean_absolute_difference_in_changes_between_members_as_percent_of_their_mean_size": 57.1}, "ωB97M-V against r²SCAN+rVV10": {"on_each_member's_sign": {"agree": 2, "disagree": 0}, "on_each_pair's_order": {"agree": 1, "disagree": 0}, "mean_difference": 0.295, "mean_absolute_difference_as_percent_of_the_mean_size": 14.9, "mean_absolute_difference_in_changes_between_members_as_percent_of_their_mean_size": 42.9}, "CCSD(T) on a cluster against r²SCAN+rVV10": {"on_each_member's_sign": {"agree": 2, "disagree": 0}, "on_each_pair's_order": {"agree": 1, "disagree": 0}, "mean_difference": 0.335, "mean_absolute_difference_as_percent_of_the_mean_size": 16.9, "mean_absolute_difference_in_changes_between_members_as_percent_of_their_mean_size": 14.3}, "RPBE against r²SCAN+rVV10": {"on_each_member's_sign": {"agree": 2, "disagree": 0}, "on_each_pair's_order": {"agree": 1, "disagree": 0}, "mean_difference": -0.12, "mean_absolute_difference_as_percent_of_the_mean_size": 6.5, "mean_absolute_difference_in_changes_between_members_as_percent_of_their_mean_size": 371.4}}}, {"quantity": "the largest rise on the whole way from the reactants to the products, any desorption included, in eV", "methods_and_checks": ["Plane-wave PAW DFT on slabs in the DFT code, with no zero-point terms. A learned potential proposed the structures, r²SCAN+rVV10 converged them, and any other method is a single point on those. This sort of step hasn't been checked against measurements. Where 17 of our saddles' energies from the gas were set against experiments, mostly for small molecules on silicon and metals, r²SCAN+rVV10 was off by 0.38 eV on average (70% of their mean size), and too low in 16. On the same structures the error was 0.30 eV (55%) in rev-vdW-DF2, 0.28 eV (51%) in RPBE. RPBE has no dispersion term, so can put a state that dispersion binds, as it does a large adsorbed molecule, far too high. The methods' agreement is therefore also counted without it. A value “on a cluster” is a hybrid's on the slab, corrected to the named method on a cluster that is cut from it, and so isn't independent of that hybrid's."], "members": [{"member": "amorphous SiO₂ with 4.1 OH per nm²", "note": "It lies at whichever site of one amorphous patch its own search chose, so a difference from another member can be that of their sites.", "r²SCAN+rVV10": 1.95, "CCSD(T) on a cluster": 2.29, "HSE06-D3(BJ)": 2.11, "rev-vdW-DF2": 1.82, "RPBE": 1.7, "ωB97M-V": 2.26}, {"member": "α-cristobalite SiO₂(101) with 4.9 single silanols per nm²", "r²SCAN+rVV10": 2.02, "CCSD(T) on a cluster": 2.35, "HSE06-D3(BJ)": 2.23, "rev-vdW-DF2": 1.93, "RPBE": 2.03, "ωB97M-V": 2.3}], "agreement": {"margin": 0.03, "all methods but CCSD(T) on a cluster and RPBE": {"on_each_member's_sign": {"agree": 2, "disagree": 0}, "on_each_pair's_order": {"agree": 1, "disagree": 0}}, "all methods": {"on_each_member's_sign": {"agree": 2, "disagree": 0}, "on_each_pair's_order": {"agree": 1, "disagree": 0}}, "HSE06-D3(BJ) against r²SCAN+rVV10": {"on_each_member's_sign": {"agree": 2, "disagree": 0}, "on_each_pair's_order": {"agree": 1, "disagree": 0}, "mean_difference": 0.185, "mean_absolute_difference_as_percent_of_the_mean_size": 9.3, "mean_absolute_difference_in_changes_between_members_as_percent_of_their_mean_size": 71.4}, "rev-vdW-DF2 against r²SCAN+rVV10": {"on_each_member's_sign": {"agree": 2, "disagree": 0}, "on_each_pair's_order": {"agree": 1, "disagree": 0}, "mean_difference": -0.11, "mean_absolute_difference_as_percent_of_the_mean_size": 5.5, "mean_absolute_difference_in_changes_between_members_as_percent_of_their_mean_size": 57.1}, "ωB97M-V against r²SCAN+rVV10": {"on_each_member's_sign": {"agree": 2, "disagree": 0}, "on_each_pair's_order": {"agree": 1, "disagree": 0}, "mean_difference": 0.295, "mean_absolute_difference_as_percent_of_the_mean_size": 14.9, "mean_absolute_difference_in_changes_between_members_as_percent_of_their_mean_size": 42.9}, "CCSD(T) on a cluster against r²SCAN+rVV10": {"on_each_member's_sign": {"agree": 2, "disagree": 0}, "on_each_pair's_order": {"agree": 1, "disagree": 0}, "mean_difference": 0.335, "mean_absolute_difference_as_percent_of_the_mean_size": 16.9, "mean_absolute_difference_in_changes_between_members_as_percent_of_their_mean_size": 14.3}, "RPBE against r²SCAN+rVV10": {"on_each_member's_sign": {"agree": 2, "disagree": 0}, "on_each_pair's_order": {"agree": 1, "disagree": 0}, "mean_difference": -0.12, "mean_absolute_difference_as_percent_of_the_mean_size": 6.5, "mean_absolute_difference_in_changes_between_members_as_percent_of_their_mean_size": 371.4}}}, {"quantity": "the reaction energy, in eV", "methods_and_checks": ["Plane-wave PAW DFT on slabs in the DFT code, with no zero-point terms. A learned potential proposed the structures, r²SCAN+rVV10 converged them, and any other method is a single point on those. This sort of step hasn't been checked against measurements. Where 17 of our saddles' energies from the gas were set against experiments, mostly for small molecules on silicon and metals, r²SCAN+rVV10 was off by 0.38 eV on average (70% of their mean size), and too low in 16. On the same structures the error was 0.30 eV (55%) in rev-vdW-DF2, 0.28 eV (51%) in RPBE. RPBE has no dispersion term, so can put a state that dispersion binds, as it does a large adsorbed molecule, far too high. The methods' agreement is therefore also counted without it. A value “on a cluster” is a hybrid's on the slab, corrected to the named method on a cluster that is cut from it, and so isn't independent of that hybrid's."], "members": [{"member": "amorphous SiO₂ with 4.1 OH per nm²", "note": "It lies at whichever site of one amorphous patch its own search chose, so a difference from another member can be that of their sites.", "r²SCAN+rVV10": 0.98, "HSE06-D3(BJ)": 0.99, "rev-vdW-DF2": 0.9, "RPBE": 0.37, "ωB97M-V": 0.91}, {"member": "α-cristobalite SiO₂(101) with 4.9 single silanols per nm²", "r²SCAN+rVV10": 0.89, "CCSD(T) on a cluster": 0.79, "HSE06-D3(BJ)": 0.91, "rev-vdW-DF2": 0.83, "RPBE": 0.31, "ωB97M-V": 0.83}], "agreement": {"margin": 0.03, "all methods but RPBE and CCSD(T) on a cluster": {"on_each_member's_sign": {"agree": 2, "disagree": 0}, "on_each_pair's_order": {"agree": 1, "disagree": 0}}, "all methods": {"on_each_member's_sign": {"agree": 2, "disagree": 0}, "on_each_pair's_order": {"agree": 1, "disagree": 0}}, "HSE06-D3(BJ) against r²SCAN+rVV10": {"on_each_member's_sign": {"agree": 2, "disagree": 0}, "on_each_pair's_order": {"agree": 1, "disagree": 0}, "mean_difference": 0.015, "mean_absolute_difference_as_percent_of_the_mean_size": 1.6, "mean_absolute_difference_in_changes_between_members_as_percent_of_their_mean_size": 11.1}, "rev-vdW-DF2 against r²SCAN+rVV10": {"on_each_member's_sign": {"agree": 2, "disagree": 0}, "on_each_pair's_order": {"agree": 1, "disagree": 0}, "mean_difference": -0.07, "mean_absolute_difference_as_percent_of_the_mean_size": 7.5, "mean_absolute_difference_in_changes_between_members_as_percent_of_their_mean_size": 22.2}, "ωB97M-V against r²SCAN+rVV10": {"on_each_member's_sign": {"agree": 2, "disagree": 0}, "on_each_pair's_order": {"agree": 1, "disagree": 0}, "mean_difference": -0.065, "mean_absolute_difference_as_percent_of_the_mean_size": 7.0, "mean_absolute_difference_in_changes_between_members_as_percent_of_their_mean_size": 11.1}, "RPBE against r²SCAN+rVV10": {"on_each_member's_sign": {"agree": 2, "disagree": 0}, "on_each_pair's_order": {"agree": 1, "disagree": 0}, "mean_difference": -0.595, "mean_absolute_difference_as_percent_of_the_mean_size": 63.6, "mean_absolute_difference_in_changes_between_members_as_percent_of_their_mean_size": 33.3}}}]}